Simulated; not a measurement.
{"formula": "LaB", "space_group": "Cmcm", "property": "plasma frequency and Fermi velocity", "method": {"name": "r²SCAN+rVV10", "program": "The DFT code and BoltzTraP2 26.3.1", "known_error": "In our tests on 28 metals, its plasma frequencies missed the measured ones by 13% in the median and were mostly too high, most of all in the magnets Fe and FeSn, at 1.7 and 2.6 times the measured."}, "notes": ["BoltzTraP2 interpolated the bands from 1417 irreducible k-points. The sums over the Fermi surface are at 300 K, without spin–orbit coupling. The plasma frequency is Drude's, unscreened. All electrons are taken to have one mean free path λ, which isn't calculated. Correlations that make electrons heavier are left out.", "These are the figures of the magnetic order that is given, and can change much with that order."], "values": {"plasma_frequency_eV": 4.52, "rms_fermi_velocity_1e5_m_per_s": 4.94, "resistivity_times_mean_free_path_1e-16_ohm_m2": 13.0, "lowest_plasma_frequency_eV": 1.97, "highest_plasma_frequency_eV": 6.62, "resistivity_times_mean_free_path_along_best_axis_1e-16_ohm_m2": 6.54, "resistivity_times_mean_free_path_along_worst_axis_1e-16_ohm_m2": 56.2}, "structure": {"cell": {"a": 3.782, "b": 14.642, "c": 3.196}, "sites": [["La", "4c", 0, 0.1216, 0.25], ["B", "4c", 0, 0.4828, 0.25]], "relaxed_in": "r²SCAN+rVV10", "starting_structure": "a calculated one from the Alexandria database"}, "ground_state": {"method": "r²SCAN+rVV10", "program": "dft", "energy_above_hull_meV_per_atom": null, "magnetic_order": "antiferromagnetic"}, "notes_on_the_results": {"notes": ["The plasma frequency is 6.62 eV along c, 3.70 along a and 1.97 along b, with a root mean square of 4.52. On their own k-mesh, these sums have 0.71 states per eV and atom at the Fermi level.", "The resistivity times λ is 6.54 × 10⁻¹⁶ Ω m² along c, 16.8 along a and 56.2 along b, with a harmonic mean of 13.0.", "The remaining notes are on the crystal's structure and ground state.", "The spin density's absolute value adds up to 0.29 μB per formula unit, and the moments within atomic spheres, without their signs, to 0.02. Before it's relaxed, this state lies 4.9 meV per atom below the one without spin, and 4.8 on a finer k-mesh. Another pattern of the spins is too close in energy to rank, so the pattern is in doubt, and with it the bands near the Fermi level. DFT often gives a metal weak moments that the real one lacks, so this one's may not be real.", "The energy above the hull has no value, since the competing phases weren't searched for spins that no one atom holds, which could lower them too."]}, "run_times": {"this_property": ["r²SCAN+rVV10 single point with band energies, 2 runs (8 atoms, 1,296 k-points, spin-polarised): 2.1 min (bands at 95 k-points) and 2.4 min (bands at 224 k-points) on 4 vCPUs (Intel Xeon).", "r²SCAN+rVV10 single point with band energies, 6 runs (8 atoms, 1,296 k-points, spin-polarised): from 77 s to 3.9 min (both of those: bands at 320 k-points) on 16 vCPUs (Intel Xeon), summing to 12 min.", "BoltzTraP2, band interpolation and Boltzmann transport, 4 runs (8 atoms, 16 bands): from 6 s (95 irreducible k-points) to 29 s (1,417 irreducible k-points) on 4 vCPUs (AMD EPYC), summing to 56 s.", "Together these used 3.7 vCPU-hours."]}}